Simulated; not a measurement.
{"formula": "Sr3Fe3NbSi2O14", "space_group": "P321", "property": "dielectric response", "method": {"name": "r²SCAN+U (U = 2.5 eV on Fe) finite displacements for the vibrations and the Born charges, by forces and Berry phases, and HSE06 perturbation theory for the electronic permittivity, at 0 K, in its magnetic order and averaged over that order's domains", "program": "dft", "known_error": "In our tests of this method on magnetic insulators in which HSE06 gave a value, most of them with a U, the electronic permittivity was typically 5% from the measured one (12 crystals, whose mean errors reached 10%), and the static one typically 7% (15, many measured at room temperature, whose mean errors reached 21%)."}, "notes": ["The indices and the reflectance, at normal incidence, hold well below the gap and above the vibrations, and the polarisability is by Clausius and Mossotti's relation. A single permittivity is a mean over directions, and the single index and the reflectance follow from the mean electronic permittivity. The principal indices are listed lowest first, and the birefringence is their spread.", "Tensors have x along a and y in the plane of a and b, and a Born tensor is that of the atom at its site's listed position, with a row for each direction of the field. An element's sites are numbered in the structure's order.", "The listed frequencies are harmonic, at Γ and transverse, with each degenerate set given once. Stability away from Γ wasn't calculated.", "The remaining notes are on the crystal's structure and ground state.", "In our tests on oxides, the gap in r²SCAN with a U missed measured ones by 0.5 eV on average, and was about as often too wide as too narrow.", "r²SCAN+U can choose the wrong magnetic order, or give one to a crystal that really has none."], "caution": "Some of these results are doubtful; see the notes after them.", "structure": {"cell": {"a": 8.321, "c": 5.141}, "sites": [["Sr", "3e", 0.4302, 0, 0], ["Fe", "3f", 0.7519, 0, 0.5], ["Nb", "1a", 0, 0, 0], ["Si", "2d", "1/3", "2/3", 0.4605], ["O", "2d", "1/3", "2/3", 0.7718], ["O", "6g", 0.0842, 0.2188, 0.7689], ["O", "6g", 0.1669, 0.6923, 0.3289]], "relaxed_in": "r²SCAN+U (U = 2.5 eV on Fe)", "starting_structure": "a calculated one from the Materials Cloud three-dimensional crystals database, as copied in the data set Massive Atomic Diversity"}, "values": {"static_permittivity": null, "electronic_permittivity": 3.57, "ionic_permittivity": null, "refractive_index": 1.89, "principal_refractive_indices": [1.857, 1.857, 1.955], "birefringence": 0.098, "reflectance_below_the_gap": 0.095, "electronic_polarisability_Å3_per_formula_unit": 34.0, "static_permittivity_tensor": null, "electronic_permittivity_tensor": [[3.45, 0, 0], [0, 3.45, 0], [0, 0, 3.82]], "born_charges_e": [{"site": "Sr", "mean": 2.59, "tensor": [[3.01, 0, 0], [0, 2.29, 0.01], [0, -0.17, 2.49]]}, {"site": "Fe", "mean": 3.16, "tensor": [[3.38, 0, 0], [0, 2.58, 0.36], [0, -0.6, 3.52]]}, {"site": "Nb", "mean": 6.34, "tensor": [[5.06, 0, 0], [0, 5.06, 0], [0, 0, 8.9]]}, {"site": "Si", "mean": 3.4, "tensor": [[3.72, 0.22, 0], [-0.22, 3.72, 0], [0, 0, 2.76]]}, {"site": "O1", "mean": -1.87, "tensor": [[-1.75, -0.01, 0], [0.01, -1.75, 0], [0, 0, -2.11]]}, {"site": "O2", "mean": -2.36, "tensor": [[-1.58, -0.05, 0.53], [0.06, -2.34, 0.86], [0.59, 1.13, -3.15]]}, {"site": "O3", "mean": -2.09, "tensor": [[-3.09, 0.38, 0.06], [0.55, -1.61, -0.18], [-0.02, -0.13, -1.55]]}], "infrared_active_frequencies_cm-1": [43, 75, 85, 95, 115, 125, 136, 143, 151, 181, 190, 233, 246, 252, 253, 281, 300, 305, 324, 423, 439, 470, 499, 506, 536, 543, 579, 588, 609, 641, 845, 873, 902, 979], "permittivity_that_each_adds": null, "other_optical_frequencies_cm-1": [123, 181, 191, 231, 344, 551, 592, 768, 878, 986], "highest_polar_longitudinal_frequency_cm-1": 1016}, "ground_state": {"method": "r²SCAN+U", "program": "dft", "energy_above_hull_meV_per_atom": 13, "magnetic_order": "ferrimagnetic", "kind_of_order_is_decided_in_this_method": false}, "notes_on_the_results": {"notes": ["Perturbation theory here doesn't take r²SCAN with spin, so the electronic permittivity is HSE06's, on the same structure. The field's k-mesh was a little too coarse. So HSE06's response is corrected by half of the change that PBEsol+U shows from that mesh to a converged one, since HSE06's electronic permittivity changed by about that share in our tests. Uncorrected, the mean electronic permittivity is 3.55.", "The static permittivity is too unsure to count as a result. It rests on a polar vibration so soft, at 43 cm⁻¹, that a small error in the forces would change it by more than a fifth. As calculated, the static permittivity would be 12.9 in the plane of a and b and 51.4 along c, with a mean of 25.7. The polar vibrations' mean frequency, weighted by what each adds and taken over inverse squares, is only roughly 55 cm⁻¹.", "The lowest optical vibration's kinetic energy is 78% O and 18% Sr, and the highest one's 56% O and 44% Si.", "For comparison, the crystal was relaxed again and calculated wholly in PBEsol, with a U of 3.5 eV on Fe. Its volume there is 1.2% smaller. That gives a mean electronic permittivity of 4.25 and no firm static one, with the lowest vibration at 34 cm⁻¹. That relaxation, and any run in PBEsol with phonons or Berry phases, count in this record's times, but not in its values.", "The remaining notes are on the crystal's structure and ground state.", "The magnetic order is undecided, since most of the net moment is that of Fe spins, alone or in chains or layers, on which the other spins' couplings largely cancel, and no order was obtained that differs only in that these alternate.", "A non-collinear magnetic order, of which none was calculated, is likely to be lower.", "In its magnetic order, a distortion shifts atoms by up to 0.02 Å, which is averaged out in the structure that is given."]}, "run_times": {"this_property": ["r²SCAN+U finite-difference Γ-point phonons with their ground state (23 atoms, 32 k-points, spin-polarised): 26 min on 16 vCPUs (AMD EPYC).", "r²SCAN+U single point with Berry-phase polarisation, 70 runs (23 atoms, 45 k-points, spin-polarised): 70 s to 3.5 min each on 16 vCPUs, summing to 1.8 h.", "HSE06 single point (23 atoms, 9 k-points, spin-polarised): 31 s on 16 vCPUs (AMD EPYC).", "HSE06 DFPT permittivity and Born charges with their ground state (23 atoms, 9 k-points, spin-polarised): 13 min on 16 vCPUs (AMD EPYC).", "PBEsol+U single point (23 atoms, 32 k-points, spin-polarised): 29 s on 4 vCPUs (AMD EPYC).", "PBEsol+U single point, 2 runs (23 atoms, 120 k-points, spin-polarised): 24 to 28 s each on 16 vCPUs (AMD EPYC).", "PBEsol+U single point with band energies, 4 runs (23 atoms, 120 k-points, spin-polarised): from 29 s (bands at 33 k-points) to 58 s (bands at 89 k-points) on 16 vCPUs (AMD EPYC), summing to 2.8 min.", "PBEsol+U DFPT permittivity and Born charges with their ground state (23 atoms, 9 k-points, spin-polarised): 51 s on 16 vCPUs (AMD EPYC).", "PBEsol+U DFPT permittivity and Born charges with their ground state (23 atoms, 48 k-points, 360-point k-mesh for the field's response in a reduced basis, spin-polarised): 7.8 min on 32 vCPUs (AMD EPYC).", "PBEsol+U relaxation (23 atoms, 32 k-points, spin-polarised, 6 steps): 19 s on 16 vCPUs (AMD EPYC).", "PBEsol+U DFPT Γ-point phonons, permittivity and Born charges with their ground state (23 atoms, 48 k-points, 360-point k-mesh for the field's response in a reduced basis, spin-polarised): 19 min on 32 vCPUs (AMD EPYC).", "Together these used 55 vCPU-hours."]}}